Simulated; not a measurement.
{"fragment": "CH3", "formula": "CH3", "covered_by": "Co*, 16 in the cell, or 17.6 a nm²", "face": "CoAl(110)", "about": "Part of a network of reactions for the thermal atomic layer deposition of CoAl on itself. The slab was cut from the crystal at rev-vdW-DF2's lattice (a = 2.839 Å), and is 6.2 Å thick, with its lowest 50% of atoms held and Al and Co outermost. It's the face that NiAl and RhAl have lowest in rev-vdW-DF2, and its surface energy is 5% above that of CoAl's own lowest, (210), at the middle of the film's range of chemical potentials. In rev-vdW-DF2's tests of this slab with Cl, CO and an adatom, a finer k-mesh than the energies' moved an energy of adsorption by up to 0.02 eV (0.8%), a wider cell (where the site was the same) by 0.006 eV (0.3%), and more held layers by 0.04 eV (1.9%), where the percentages are of those energies' mean size. The clean slab has no moment in rev-vdW-DF2, but r²SCAN+rVV10 has a magnetic state that is 41 meV an atom lower, which isn't used.", "method": "Plane-wave PAW DFT in our DFT code. rev-vdW-DF2 made the structures and vibrations, from starts that learned potentials proposed, and r²SCAN+rVV10, optB88-vdW and RPBE are single points on those structures. optB88-vdW is close kin to rev-vdW-DF2, so their agreement shows little. RPBE has no dispersion, so it binds large fragments too weakly, to the slab and to each other. A star marks what is adsorbed. Energies are electronic, with no zero-point energy unless they say so. PET-MAD ran with D3 dispersion. The slab is Al32Co32, with its lowest 32 atoms held, in a cell of 0.91 nm² by 22.5 Å, with a dipole correction. Its k-mesh is 2×2 shifted for structures and 3×3 shifted for energies, which are extrapolated from a Gaussian smearing of 0.2 eV. Each energy had a search for lower electronic states. rev-vdW-DF2's also tested for a magnet, and the other methods have spin only where it found one. In a bond or a structure the slab's atoms are marked (s) and the layer's (l), and z is from the slab's highest atom under the layer alone. Atoms count as bonded within 1.22 times the sum of their covalent radii plus 0.1 Å, and hollows of different stacking aren't told apart. Wavenumbers are with the slab held still, so by the reduced mass the stretch of a bond to one of its atoms is too low, by up to about half where that atom is much the lighter. The layer is held still too, so the stretch of a heavy atom's bond to one of its light atoms can be several times too low. The layer serves as the surface. Its atoms stay near their places in the lowest arrangement found in which all touch the slab, and none of the slab's moves by over about 1.8 Å. Each energy is taken against that layer alone. Whatever the equation names is added to the whole layer. Whether such a layer would form, or last at a process's temperature, isn't tested here.", "the_layer_alone_in_rev-vdW-DF2": {"copies_by_their_bonds": {"Co to 2 Al and 2 Co": 16}, "contacts_of_bonding_length_between_copies": {"Co–Co": 32}}, "known_errors": ["Against 9 binding energies of H, O and small molecules on Ru, Rh and Ir, derived from measurements, the mean absolute error was 0.33 eV (29% of the mean size) in rev-vdW-DF2, 0.49 (43%) in r²SCAN+rVV10, 0.33 (29%) in optB88-vdW and 0.29 (25%) in RPBE. In rev-vdW-DF2, all of them were too strong. RPBE's error is mostly that of NH₃ and two alkanes, which it binds too weakly or not at all. In rev-vdW-DF2, 7 differences between them of over 0.2 eV (0.61 on average) were 25% off, and 100% had the right sign. So rev-vdW-DF2 missed our pass mark (0.2 eV and 25%, with differences under 50% off and 85% right in sign). Trends between faces are barely tested. No measured case had a halogen, a precursor or a large ligand, or was on Mo or a compound.", "That check is of clean faces. Among spectators only two values were checked, water's binding among O on Ru and CO's barrier to burning among O on Rh (with 0.44 of a layer, against the measured 0.5), and the mean absolute error was 0.18 eV (20% of the mean size) in rev-vdW-DF2, 0.33 (37%) in r²SCAN+rVV10, 0.18 (21%) in optB88-vdW and 0.27 (30%) in RPBE. These are too few for a pass.", "A lower arrangement may exist. A fragment that is no step's reactant has seldom had such a start.", "Of 161 random states and tops on covered faces, a search twice as long from another seed found one lower by over 0.1 eV for 29 (18%), by 1.12 eV at most, and only a higher one for 25. It found one for 1 of the 2 that had none.", "In 14 random cases with no spin in the narrower cells, VASP's r²SCAN+rVV10 gave the saddles' heights over their two ends within 0.008 eV of this program's on average (1.0% of their mean size), and 0.04 eV at worst."], "search": "The learned potential PET-MAD relaxed 32 starts, and then 16 changes to the lowest. Another learned potential relaxed the lowest again, with more starts. DFT relaxed 5 of the proposed structures.", "reaction": "CH3(g) → CH3*", "its_energy_eV": {"covered": {"rev-vdW-DF2": -2.45, "r²SCAN+rVV10": -2.62, "optB88-vdW": -2.33, "RPBE": -1.71, "range": "0.91 eV, 40% of their mean size (0.29 eV without RPBE)", "signs": "agree"}, "clean": {"rev-vdW-DF2": -2.3, "r²SCAN+rVV10": -2.32, "optB88-vdW": -2.18, "RPBE": -1.69}}, "rise_from_the_clean_face_eV": {"rev-vdW-DF2": -0.14, "optB88-vdW": -0.15, "RPBE": -0.02, "range": "0.13 eV, 126% of their mean size (0.01 eV without RPBE)", "signs": "too near zero to tell"}, "in_rev-vdW-DF2": {"bonded": "C to 3 Co", "bonded_on_the_clean_face": "C to 1 Al and 2 Co", "bonds_to_the_slab_Å": {"C1–Co(l)": [2.07, 2.15, 2.15]}, "own_bonds_Å": {"C1–H2": 1.11, "C1–H3": 1.13, "C1–H4": 1.13}, "bader_charge_e": -0.37, "bader_charges_e": {"C1": -0.46, "H2": 0.06, "H3": 0.02, "H4": 0.02}, "work_function_eV": {"the_layer_alone": 5.24, "with_it": 4.85}, "moment_of_the_cell_μB": {"the_layer_alone": 33.8, "with_it": 33.07}, "wavenumbers_cm-1": "231 241 355 370 432 578 1200 1266 1307 2639 2671 2846", "structure_Å": "C1 0.00 0.00 3.49; H2 0.78 -0.55 4.06; H3 0.05 1.06 3.87; H4 -0.99 -0.40 3.87; Co(l) -1.36 -0.71 1.98; Co(l) 0.22 1.52 1.98; Co(l) 1.15 -0.81 1.98"}, "doubts": ["Some of these results are doubtful; see the notes after them."], "notes_on_the_results": {"doubts": ["CH3* has a moment, but r²SCAN+rVV10 would make the whole slab a magnet. So that method ran without spin, and its energy includes rev-vdW-DF2's change with spin, of -4.73 eV.", "CH3* has a moment in RPBE that differs from rev-vdW-DF2's by over 2 μB, so that energy may include the slab's own magnetism.", "The layer alone has a moment, but r²SCAN+rVV10 would make the whole slab a magnet. So that method ran without spin, and its energy includes rev-vdW-DF2's change with spin, of -5.00 eV.", "The layer alone has a moment in RPBE that differs from rev-vdW-DF2's by over 2 μB, so that energy may include the slab's own magnetism."]}, "run_times": ["a search for a fragment's layers with the learned potential PET-MAD (85 atoms): 2,120 s on 16 vCPUs (AMD EPYC).", "anneals by molecular dynamics, and relaxations with a learned potential, and not DFT (80 atoms): 112 s on one shared H100.", "relaxations with a learned potential, and not DFT, 2 runs (80 to 84 atoms): 1 to 4 s each on one shared H100.", "rev-vdW-DF2 relaxation of a slab in our DFT code, 9 runs (80 to 84 atoms): 151 to 358 s each on 16 vCPUs (AMD EPYC, Intel Xeon).", "rev-vdW-DF2 single point on a slab in our DFT code, with a search for lower electronic states, 5 runs (80 to 84 atoms): 32 to 364 s each on 16 vCPUs (AMD EPYC, Intel Xeon).", "a search for a fragment's poses with the learned potential PET-MAD (84 atoms): 164 s on 16 vCPUs (Intel Xeon).", "r²SCAN+rVV10 single point on a slab in our DFT code, with a search for lower electronic states, 2 runs (80 to 84 atoms): 119 to 175 s each on 16 vCPUs (AMD EPYC).", "optB88-vdW single point on a slab in our DFT code, with a search for lower electronic states, 2 runs (80 to 84 atoms): 261 to 598 s each on 16 vCPUs (AMD EPYC).", "RPBE single point on a slab in our DFT code, with a search for lower electronic states, 2 runs (80 to 84 atoms): 167 to 178 s each on 16 vCPUs (AMD EPYC).", "rev-vdW-DF2 force constants of an adsorbate by finite differences in our DFT code (84 atoms): 1,158 s on 16 vCPUs (Intel Xeon)."]}